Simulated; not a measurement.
{"formula": "Mg2RhAu5", "space_group": "Pbam", "property": "electric field gradients and quadrupole couplings", "method": {"name": "r²SCAN", "program": "dft", "known_error": "These runs use's own PAW data, which differ from the ground state's."}, "notes": ["The gradients are for atoms at rest. Vzz is the tensor's principal value of largest size. A coupling is the size of eQVzz/h, for the isotope's tabulated quadrupole moment Q (Stone, IAEA, INDC(NDS)-0833, 2021). A site's number counts its element's sites in the structure's order.", "Spin–orbit coupling is left out, which can move the gradients at and beside Au. In our tests it moved some heavy elements' by next to nothing, and Bi's in Bi₂Se₃ by over half."], "caution": "Some of these results are doubtful; see the notes after them.", "values": {"sites": {"Mg": {"Vzz_1e21_V_per_m2": -0.3, "asymmetry": 0.79, "isotope": "25Mg", "quadrupole_coupling_size_MHz": 1.43, "highest_NQR_line_MHz": 0.392}, "Rh": {"Vzz_1e21_V_per_m2": -4.49, "asymmetry": 0.12}, "Au1": {"Vzz_1e21_V_per_m2": -13.8, "asymmetry": 0.7, "Vzz_axis": "at 49° to its shortest bond (to Au)", "isotope": "197Au", "quadrupole_coupling_size_MHz": 183, "highest_NQR_line_MHz": 98.5}, "Au2": {"Vzz_1e21_V_per_m2": -11.5, "asymmetry": 0.49, "Vzz_axis": "along c", "isotope": "197Au", "quadrupole_coupling_size_MHz": 152, "highest_NQR_line_MHz": 79.2}, "Au3": {"Vzz_1e21_V_per_m2": -12.0, "asymmetry": 0.39, "Vzz_axis": "at 46° to its shortest bond (to Au)", "isotope": "197Au", "quadrupole_coupling_size_MHz": 158, "highest_NQR_line_MHz": 81.1}}}, "structure": {"cell": {"a": 5.763, "b": 11.462, "c": 4.007}, "sites": [["Mg", "4g", 0.2365, 0.1186, 0], ["Rh", "2b", 0, 0, 0.5], ["Au", "2d", 0, 0.5, 0.5], ["Au", "4g", 0.2488, 0.8765, 0], ["Au", "4h", -0.0042, 0.2484, 0.5]], "relaxed_in": "r²SCAN", "starting_structure": "a guess, made by putting other elements into another crystal's structure, and relaxing or resizing it with learned potentials"}, "ground_state": {"method": "r²SCAN", "program": "dft", "energy_above_hull_meV_per_atom": 0, "magnetic_order": "none"}, "notes_on_the_results": {"notes": ["By Löwdin's projections in the DFT code, Au1's d orbitals hold 9.75 electrons, and dxy + dx²−y² − (dxz + dyz)/2 − dz² is +0.03, with z along the axis of Vzz; Au2's d orbitals hold 9.75 electrons, and dxy + dx²−y² − (dxz + dyz)/2 − dz² is +0.03, with z along the axis of Vzz; Au3's d orbitals hold 9.77 electrons, and dxy + dx²−y² − (dxz + dyz)/2 − dz² is +0.03, with z along the axis of Vzz. These counts move charge from anions to cations, so they compare only between sites with like neighbours, and to about 0.03 electron. A positive imbalance makes Vzz more positive, but uneven p orbitals, which aren't counted, often outweigh it.", "The gradient at Au1, Au2 and Au3 is less sure than the known error says. Those of linear gold(I) were 11 to 38% too small, and those of square-planar gold(III) up to 1.9 mm/s off, most of all where the measured one is near zero.", "At Mg and Rh, a coarser mesh of k-points may change the gradient by up to a quarter, or by 0.04 × 10²¹ V/m² where it is small."]}, "run_times": {"this_property": ["r²SCAN single point with electric field gradients (16 atoms, 704 k-points): 2.6 min on 4 vCPUs (Intel Xeon).", "r²SCAN single point with electric field gradients on a coarser k-mesh as a check (16 atoms, 324 k-points): 90 s on 4 vCPUs (Intel Xeon).", "r²SCAN single point (16 atoms, 324 k-points): 25 s on 16 vCPUs (Intel Xeon).", "Together these used 23 vCPU-minutes."]}}